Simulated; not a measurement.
{"material": "amorphous SiO₂/largely crystalline HfO₂ with an oxide layer of 75% Pa and 25% V", "family": "dipole layers between amorphous silica and largely crystalline hafnia", "design": {"dopant": "V", "codopant": "Pa", "share": 75}, "added_cations_1e14_per_cm2": {"Pa": 5.44, "V": 1.81}, "method": "Learned potentials made this structure. NEP89 quenched the two films, and PET-MAD relaxed them, and then, with every mass set to 25 u, melted the middle of the stack at 5000 K, held it at 3200 K for 4.5 ps, cooled it to 1400 K in 9 ps and then to 100 K, and relaxed it. r²SCAN at 500 eV (PAW, Γ point, dipole correction) then relaxed it for up to 12 steps, towards 0.12 eV/Å. Atoms tagged 0 stayed where the potentials put them, and those tagged 2 moved as one body. The undoped stacks' and crystalline oxides' values were calculated beforehand in the DFT code, with the same PAW files. A threshold shift is the vacuum step of a blank, which is the same stack with a layer of HfO₂, less this stack's.", "check_against_measurements": "This method missed its check: for six elements, differences between mean shifts were 0.32 V off, where 0.25 was allowed and predicting no change gives 0.44. That supports a large change's direction, and not its size. The other quantities are unchecked. No measured shift was compared for Pa. No measured shift was compared for V.", "limits": "There is no silicon channel, gate metal or fixed charge, and the layer was put at the interface by hand. The potentials have no explicit long-range electrostatics. PET-MAD's energies favour large dipoles more than r²SCAN's do, so it probably exaggerates differences between layers. The slab's free faces can set its gap. The melt's height is fixed by an assumed volume for each oxide, which the added thickness mostly repeats.", "note": "This is one small glass. Its step scatters from glass to glass by 0.6 to 1.2 V, depending on the layer, so only the mean of many is a prediction. A state's shares are as the DFT code divides it among the atoms, and another division would give other shares.", "zero_of_the_shifts": "The blank only adds HfO₂ to HfO₂, which should shift nothing, yet its vacuum step lies 0.26 ± 0.05 V from that of the stack with no layer, for an unknown cause. So the zero of these shifts is unsure by about that much, and those from the blank were mostly more negative than the measured ones.", "threshold_shift_of_all_cells_V": {"mean": -0.267, "standard_error": 0.06, "cells": 127, "mean_from_the_stack_with_no_layer": -0.001}, "r2SCAN": {"vacuum_step_hafnia_less_silica_eV": -0.635, "slab_gap_eV": 1.399, "highest_filled_state_shares": {"Si": 0.0, "O": 0.96, "Hf": 0.04, "Pa": 0.0, "V": 0.0}, "lowest_empty_state_shares": {"Si": 0.0, "O": 0.2, "Hf": 0.01, "Pa": 0.09, "V": 0.7}, "threshold_shift_V": -0.845, "largest_force_left_eV_per_angstrom": 0.084, "dopants": {"Pa": {"effective_coordination_number": 5.57, "oxygen_bond_angstrom": 2.2, "share_of_its_oxygens_on_Si": 0.31, "share_of_its_oxygens_on_Hf": 0.66}, "V": {"effective_coordination_number": 3.83, "oxygen_bond_angstrom": 1.722, "share_of_its_oxygens_on_Si": 0.12, "share_of_its_oxygens_on_Hf": 0.38}}, "Si_O_Si_bridges": 41, "oxygens_on_one_Si": 14, "O_O_bonds": 0}, "structure_from_the_learned_potentials": {"cell_angstrom": [10.5, 10.5, 30.0], "elements": "Si O Si O O O O O O Si O O Si O O O Si O O O Si O O O Si O O O O O Si O Si Si Si Si Si Si O O O O O Si Si O O O Si O O Si O Si Si O O Si O Si O O O O Si O O O O O Si O O Hf O O O O O O O O Hf Hf O Hf O O Hf O O O O O O O O O Hf Hf Hf Hf Hf Hf Hf O Hf O O O O O Hf Hf Hf Hf O O O Hf O O O Hf O O O Hf O O O O O Hf Hf O O O O Hf O Hf O O O Pa O O Pa O Pa O O O O O O Pa O O O Pa V O Pa O O V O O O O", "tags": "0010100110000100011111110000010100001110001101101101011001100100011011102112212211121121212121122212121112211112112122112222112222121221121212211111111111111111111111111111", "positions_angstrom": [[4.132, 8.754, 5.958], [2.688, 8.373, 5.257], [9.758, 9.44, 12.402], [7.721, 10.191, 6.32], [8.154, 9.006, 12.5], [3.812, 10.216, 6.566], [1.936, 1.716, 6.077], [6.321, 3.09, 10.896], [7.707, 0.911, 10.97], [5.612, 3.394, 6.67], [0.353, 2.418, 8.167], [10.269, 0.332, 6.673], [8.254, 7.881, 8.494], [9.478, 2.746, 10.344], [8.756, 3.938, 7.929], [3.432, 5.638, 8.377], [9.342, 2.672, 8.76], [3.09, 0.924, 11.093], [3.968, 9.118, 12.092], [3.911, 3.262, 10.053], [4.369, 7.788, 11.287], [5.854, 5.434, 9.91], [9.987, 0.482, 11.886], [1.348, 6.472, 10.05], [0.407, 1.832, 6.628], [3.043, 1.366, 8.346], [9.001, 9.326, 8.477], [4.945, 4.82, 6.247], [0.233, 7.231, 5.578], [10.415, 8.367, 11.356], [9.237, 6.753, 6.016], [3.514, 7.783, 9.91], [8.638, 3.799, 6.302], [2.546, 6.866, 9.002], [3.883, 5.871, 6.822], [1.753, 7.31, 6.104], [0.656, 6.92, 11.454], [3.965, 0.219, 12.314], [5.271, 1.013, 9.702], [9.83, 2.774, 5.801], [2.514, 5.866, 5.926], [5.71, 3.415, 8.274], [7.071, 4.58, 14.423], [8.513, 5.961, 17.884], [7.04, 8.724, 6.1], [10.331, 9.378, 13.903], [5.756, 2.272, 16.049], [8.46, 1.379, 8.282], [5.415, 3.886, 9.785], [2.457, 3.871, 12.848], [4.424, 7.41, 6.846], [7.738, 8.169, 13.819], [5.634, 8.903, 5.296], [6.8, 6.509, 10.71], [8.999, 1.722, 11.52], [9.16, 6.843, 7.639], [8.917, 5.226, 5.589], [3.742, 1.645, 9.777], [8.06, 7.084, 9.874], [3.354, 1.25, 6.778], [6.888, 8.104, 7.622], [1.749, 7.232, 12.652], [7.098, 3.296, 6.005], [4.581, 2.198, 6.266], [8.854, 0.055, 7.432], [3.519, 0.476, 13.821], [5.459, 0.89, 12.271], [1.863, 7.658, 7.723], [7.254, 5.791, 12.101], [5.936, 7.867, 10.909], [6.213, 1.452, 10.96], [8.114, 7.74, 5.354], [9.162, 1.603, 24.689], [7.762, 3.263, 19.849], [1.558, 5.658, 14.872], [6.353, 1.6, 24.739], [9.163, 5.105, 24.687], [7.325, 8.505, 21.147], [1.423, 3.352, 22.928], [3.918, 8.601, 24.69], [3.105, 8.531, 21.092], [5.606, 5.995, 16.243], [9.747, 8.58, 15.734], [10.457, 10.35, 24.316], [3.838, 4.281, 15.081], [3.952, 3.647, 20.55], [3.913, 1.608, 24.685], [3.642, 2.31, 17.357], [7.79, 1.602, 23.216], [2.426, 10.256, 19.107], [3.954, 6.851, 22.73], [7.51, 4.681, 18.075], [9.169, 8.604, 24.69], [2.542, 5.138, 20.987], [0.495, 2.301, 17.373], [3.91, 5.105, 24.691], [6.352, 5.101, 24.741], [3.948, 3.359, 22.73], [3.942, 1.034, 15.657], [5.207, 6.852, 24.316], [0.084, 1.846, 15.563], [2.542, 5.103, 23.214], [0.6, 4.6, 19.589], [6.728, 6.646, 20.613], [3.588, 6.764, 20.222], [6.673, 3.352, 22.927], [10.46, 6.852, 24.312], [2.192, 3.296, 19.375], [9.717, 3.312, 19.765], [7.785, 1.582, 18.401], [7.681, 4.932, 21.02], [9.199, 3.351, 22.733], [10.31, 7.631, 19.491], [2.071, 1.614, 18.299], [7.79, 5.102, 23.216], [3.858, 10.327, 20.628], [9.202, 10.35, 22.732], [1.104, 5.103, 24.738], [0.054, 8.455, 17.616], [2.097, 8.827, 17.544], [1.103, 1.601, 24.743], [6.359, 8.604, 24.742], [6.676, 10.351, 22.924], [5.203, 3.352, 24.314], [7.793, 9.172, 15.14], [7.69, 1.65, 21.054], [6.678, 6.853, 22.93], [5.21, 10.35, 24.314], [1.426, 10.352, 22.928], [3.953, 10.349, 22.733], [9.696, 0.067, 16.218], [9.203, 6.854, 22.73], [8.932, 7.068, 14.153], [2.546, 8.603, 23.216], [2.539, 1.603, 23.217], [3.238, 1.673, 20.984], [1.403, 8.227, 15.578], [1.429, 6.854, 22.922], [3.918, 8.147, 17.176], [10.453, 3.351, 24.316], [9.657, 9.468, 19.985], [7.795, 8.602, 23.217], [1.11, 8.601, 24.739], [0.092, 6.11, 20.668], [3.97, 5.096, 18.509], [7.736, 10.263, 19.947], [5.619, 10.45, 19.84], [5.075, 5.42, 20.874], [7.508, 0.808, 16.427], [8.237, 6.992, 16.661], [8.912, 4.796, 13.38], [6.253, 7.58, 14.012], [3.713, 7.2, 14.612], [5.591, 3.151, 19.387], [1.922, 7.357, 19.035], [10.119, 5.65, 18.078], [2.098, 2.224, 15.024], [5.921, 8.058, 16.856], [8.284, 6.958, 19.208], [10.226, 5.684, 11.97], [8.712, 2.744, 12.732], [5.147, 4.005, 17.317], [2.087, 7.162, 14.37], [5.368, 10.156, 16.117], [5.305, 5.631, 13.918], [4.324, 6.391, 12.166], [2.368, 0.176, 16.631], [2.131, 3.885, 14.393], [0.147, 3.683, 14.507], [7.333, 9.48, 17.804], [5.381, 7.43, 19.287], [8.596, 2.282, 15.55]]}, "structure_after_r2SCAN": {"cell_angstrom": [10.5, 10.5, 30.0], "elements": "Si O Si O O O O O O Si O O Si O O O Si O O O Si O O O Si O O O O O Si O Si Si Si Si Si Si O O O O O Si Si O O O Si O O Si O Si Si O O Si O Si O O O O Si O O O O O Si O O Hf O O O O O O O O Hf Hf O Hf O O Hf O O O O O O O O O Hf Hf Hf Hf Hf Hf Hf O Hf O O O O O Hf Hf Hf Hf O O O Hf O O O Hf O O O Hf O O O O O Hf Hf O O O O Hf O Hf O O O Pa O O Pa O Pa O O O O O O Pa O O O Pa V O Pa O O V O O O O", "tags": "0010100110000100011111110000010100001110001101101101011001100100011011102112212211121121212121122212121112211112112122112222112222121221121212211111111111111111111111111111", "positions_angstrom": [[4.132, 8.754, 5.958], [2.688, 8.373, 5.257], [9.699, 9.481, 12.321], [7.721, 10.191, 6.32], [8.091, 9.09, 12.426], [3.812, 10.216, 6.566], [1.936, 1.716, 6.077], [6.271, 3.164, 10.893], [7.65, 0.999, 11.034], [5.612, 3.394, 6.67], [0.353, 2.418, 8.167], [10.269, 0.332, 6.673], [8.254, 7.881, 8.494], [9.458, 2.778, 10.342], [8.756, 3.938, 7.929], [3.432, 5.638, 8.377], [9.342, 2.672, 8.76], [3.021, 1.021, 11.104], [3.946, 9.238, 12.064], [3.872, 3.315, 10.022], [4.321, 7.903, 11.25], [5.799, 5.487, 9.875], [9.946, 0.543, 11.881], [1.339, 6.482, 10.054], [0.407, 1.832, 6.628], [3.043, 1.366, 8.346], [9.001, 9.326, 8.477], [4.945, 4.82, 6.247], [0.233, 7.231, 5.578], [10.349, 8.438, 11.239], [9.237, 6.753, 6.016], [3.475, 7.856, 9.873], [8.638, 3.799, 6.302], [2.546, 6.866, 9.002], [3.883, 5.871, 6.822], [1.753, 7.31, 6.104], [0.593, 6.993, 11.408], [3.886, 0.332, 12.333], [5.229, 1.053, 9.758], [9.83, 2.774, 5.801], [2.514, 5.866, 5.926], [5.71, 3.415, 8.274], [6.96, 4.797, 14.411], [8.328, 6.221, 17.838], [7.04, 8.724, 6.1], [10.293, 9.329, 13.806], [5.586, 2.512, 16.022], [8.46, 1.379, 8.282], [5.374, 3.934, 9.758], [2.195, 4.117, 12.774], [4.424, 7.41, 6.846], [7.608, 8.327, 13.77], [5.634, 8.903, 5.296], [6.73, 6.569, 10.676], [8.967, 1.796, 11.543], [9.16, 6.843, 7.639], [8.917, 5.226, 5.589], [3.702, 1.692, 9.779], [8.028, 7.091, 9.87], [3.354, 1.25, 6.778], [6.888, 8.104, 7.622], [1.663, 7.341, 12.614], [7.098, 3.296, 6.005], [4.581, 2.198, 6.266], [8.854, 0.055, 7.432], [3.385, 0.6, 13.824], [5.38, 1.026, 12.332], [1.863, 7.658, 7.723], [7.157, 5.87, 12.085], [5.887, 7.938, 10.85], [6.157, 1.532, 11.006], [8.114, 7.74, 5.354], [8.919, 1.905, 24.636], [7.568, 3.552, 19.798], [1.459, 5.887, 14.888], [6.11, 1.903, 24.686], [8.92, 5.407, 24.633], [7.1, 8.807, 21.081], [1.18, 3.654, 22.874], [3.675, 8.904, 24.637], [2.933, 8.808, 21.019], [5.405, 6.248, 16.229], [9.596, 8.796, 15.674], [10.214, 10.652, 24.262], [3.724, 4.495, 14.955], [3.742, 3.954, 20.498], [3.67, 1.91, 24.632], [3.45, 2.628, 17.304], [7.547, 1.905, 23.163], [2.256, 10.517, 19.076], [3.711, 7.153, 22.677], [7.317, 4.944, 18.025], [8.926, 8.906, 24.636], [2.324, 5.456, 20.923], [0.335, 2.5, 17.387], [3.667, 5.408, 24.637], [6.109, 5.403, 24.687], [3.705, 3.661, 22.677], [3.778, 1.289, 15.638], [4.964, 7.154, 24.262], [-0.068, 2.12, 15.564], [2.299, 5.405, 23.161], [0.403, 4.891, 19.527], [6.542, 6.932, 20.569], [3.363, 7.039, 20.161], [6.43, 3.654, 22.873], [10.217, 7.154, 24.258], [1.986, 3.607, 19.328], [9.515, 3.613, 19.713], [7.576, 1.835, 18.351], [7.46, 5.22, 20.954], [8.956, 3.653, 22.679], [10.105, 7.928, 19.439], [1.934, 1.898, 18.316], [7.547, 5.405, 23.162], [3.671, 10.61, 20.592], [8.959, 10.653, 22.678], [0.86, 5.405, 24.684], [-0.144, 8.784, 17.565], [1.914, 9.112, 17.509], [0.86, 1.903, 24.69], [6.116, 8.906, 24.688], [6.433, 10.653, 22.87], [4.959, 3.655, 24.26], [7.651, 9.375, 15.046], [7.449, 1.952, 20.994], [6.435, 7.156, 22.876], [4.967, 10.653, 24.261], [1.183, 10.655, 22.874], [3.71, 10.651, 22.679], [9.533, 0.32, 15.989], [8.96, 7.156, 22.676], [8.747, 7.184, 14.154], [2.302, 8.906, 23.162], [2.296, 1.905, 23.163], [3.05, 1.974, 20.856], [1.282, 8.432, 15.595], [1.186, 7.156, 22.868], [3.746, 8.466, 17.134], [10.21, 3.653, 24.263], [9.455, 9.73, 19.972], [7.552, 8.905, 23.164], [0.866, 8.903, 24.685], [-0.127, 6.398, 20.591], [3.741, 5.33, 18.473], [7.54, 10.564, 19.938], [5.408, 10.663, 19.763], [4.869, 5.757, 20.804], [7.315, 1.082, 16.364], [8.023, 7.268, 16.64], [8.789, 4.944, 13.376], [6.109, 7.756, 13.878], [3.582, 7.398, 14.568], [5.386, 3.466, 19.328], [1.722, 7.635, 18.971], [9.931, 5.91, 17.989], [1.943, 2.468, 14.964], [5.749, 8.333, 16.957], [8.091, 7.223, 19.153], [10.109, 5.815, 11.974], [8.719, 2.84, 12.75], [4.974, 4.29, 17.289], [1.953, 7.396, 14.346], [5.264, 10.423, 16.092], [5.179, 5.854, 13.916], [4.224, 6.517, 12.131], [2.217, 0.458, 16.611], [1.968, 4.134, 14.332], [0.006, 3.963, 14.522], [7.199, 9.778, 17.772], [5.262, 7.68, 19.113], [8.452, 2.594, 15.631]]}, "run_times": ["melt and quench of 2 cells with the learned potential PET-MAD, 64 runs (172 atoms): 1,989 to 6,439 s each on 4 vCPUs (AMD EPYC, Intel Xeon).", "r²SCAN relaxation, 128 runs (172 atoms): 423 to 2,079 s each on 16 vCPUs (AMD EPYC, Intel Xeon).", "HSE06 single point, 4 runs (172 atoms): 623 to 1,666 s each on 16 vCPUs (AMD EPYC, Intel Xeon)."]}